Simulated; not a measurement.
{"formula": "MgCoRuO6", "space_group": "P-31c", "property": "electric field gradients and quadrupole couplings", "method": {"name": "r²SCAN+U (U = 2.3 eV on Co)", "program": "dft", "known_error": "In our tests on 74 crystals, none a known magnet or with a U, 83 quadrupole couplings lay typically 10% from the measured ones, but small ones can be far off, and in four salts with nearly degenerate d orbitals Fe's Mössbauer splittings were mostly 1.6 to 3 times too large."}, "notes": ["The gradients are for atoms at rest. Vzz is the tensor's principal value of largest size. A coupling is the size of eQVzz/h, for the isotope's tabulated quadrupole moment Q (Stone, IAEA, INDC(NDS)-0833, 2021).", "The gradients are those of the magnetic state, whose order, uneven filling of the orbitals or slight distortion can give a site a gradient or an asymmetry that the structure's symmetry forbids. Where it makes a site's atoms differ, the largest is given. An NQR line leaves out the hyperfine field of that order, which would split it.", "The remaining notes are on the crystal's structure and ground state.", "r²SCAN+U can choose the wrong magnetic order, or give one to a crystal that really has none."], "caution": "Some of these results are doubtful; see the notes after them.", "structure": {"cell": {"a": 4.884, "c": 8.828}, "sites": [["Mg", "2b", 0, 0, 0], ["Co", "2c", "1/3", "2/3", 0.25], ["Ru", "2d", "2/3", "1/3", 0.25], ["O", "12i", 0.0017, 0.3569, 0.1339]], "relaxed_in": "r²SCAN+U (U = 2.3 eV on Co)", "starting_structure": "a calculated one from the Alexandria database"}, "values": {"sites": {"Mg": {"Vzz_1e21_V_per_m2": 0.04}, "Co": {"Vzz_1e21_V_per_m2": -0.22, "asymmetry": 0.0, "Vzz_axis": "along c", "isotope": "59Co", "quadrupole_coupling_size_MHz": 2.27, "highest_NQR_line_MHz": 0.487}, "Ru": {"Vzz_1e21_V_per_m2": 5.66, "asymmetry": 0.0, "isotope": "101Ru", "quadrupole_coupling_size_MHz": 62.9, "highest_NQR_line_MHz": 18.9}, "O": {"Vzz_1e21_V_per_m2": 2.3, "asymmetry": 0.73, "isotope": "17O", "quadrupole_coupling_size_MHz": 1.43, "highest_NQR_line_MHz": 0.394}}}, "ground_state": {"method": "r²SCAN+U", "program": "dft", "energy_above_hull_meV_per_atom": 122, "magnetic_order": "ferromagnetic"}, "notes_on_the_results": {"notes": ["By Löwdin's projections, Co's d orbitals hold 7.23 electrons, and dxy + dx²−y² − (dxz + dyz)/2 − dz² is 0.00, with z along the axis of Vzz. These counts move charge from anions to cations, so they compare only between sites with like neighbours, and to about 0.03 electron. A positive imbalance makes Vzz more positive, but uneven p orbitals, which aren't counted, often outweigh it.", "At Mg, Ru and O, a coarser mesh of k-points may change the gradient by up to a quarter, or by 0.04 × 10²¹ V/m² where it is small.", "At Mg the asymmetry comes out as 0.00, and 25Mg's coupling and highest NQR line as 0.169 and 0.051 MHz. Only Vzz is given as a value, and it shows only that the gradient is near zero, since in a metal so small a one may be mostly the k-mesh's noise.", "The remaining notes are on the crystal's structure and ground state.", "The Ru ions lie on a symmetry axis and, by a rough count from the net moment, may have their d level partly filled. Uniform strains that split it led to no clearly lower state, but no run started from a Jahn–Teller distortion that alternates from ion to ion. So r²SCAN+U could have missed a gap that needs such a distortion, or an order of the orbitals or charges.", "The crystal comes out as a metal with its U, which suits insulators: a U favours moments, and an order of charges or orbitals that would open a gap can be missed.", "The ground state leaves out spin–orbit coupling, which is strong on Ru, and can change or remove the moments, and with them the order and any gap."]}, "run_times": {"this_property": ["r²SCAN+U single point with electric field gradients, 2 runs (18 atoms, spin-polarised): 25 s (600 k-points) and 51 s (1,296 k-points) on 16 vCPUs (AMD EPYC).", "r²SCAN+U single point (18 atoms, 600 k-points, spin-polarised): 35 s on 16 vCPUs (AMD EPYC).", "Together these used 30 vCPU-minutes."]}}